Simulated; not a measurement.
{"formula": "CrNbN", "space_group": "P4/nmm", "property": "magnetic ordering temperature, exchange couplings and magnons", "method": {"name": "r²SCAN linear response, with a classical Monte Carlo", "program": "The DFT code and UppASD 6.0.2"}, "notes": ["The spins are turned slightly, with all the electrons free to relax, and the energy is mapped on E = −Σ J e·e over pairs of unit vectors, so a positive J favours parallel spins.", "The Curie–Weiss temperature is much rougher than an ordering temperature, and can have the wrong sign where couplings compete.", "A coupling's neighbours are the number of such pairs that an atom of its first site has, on average.", "The remaining notes are on the crystal's structure and ground state.", "r²SCAN can give a metal moments that are too large, or that the real one lacks, and can choose the wrong order.", "r²SCAN puts the magnetic metals Cr, Fe and Co too low in energy beside many of their compounds, so this crystal's energy above the hull may be too high."], "caution": "Some of these results are doubtful; see the notes after them.", "structure": {"origin_choice": 2, "cell": {"a": 3.027, "c": 7.405}, "sites": [["Cr", "2c", 0.25, 0.25, 0.0894], ["Nb", "2c", 0.25, 0.25, 0.6746], ["N", "2c", 0.25, 0.25, 0.3636]], "relaxed_in": "r²SCAN", "starting_structure": "a measured one from the Crystallography Open Database"}, "values": {"neel_temperature_K": 786, "mean_field_temperature_K": 1460, "curie_weiss_temperature_K": -1550, "model_keeps_the_order": true, "magnon_bandwidth_meV": 843, "mean_spins_with_what_they_induce_μB": {"Cr": 1.0}, "chief_couplings": [{"pair": "Cr–Cr", "distance_Å": 2.52, "neighbours": 4, "spins": "opposed", "J_meV": -84.1}, {"pair": "Cr–Cr", "distance_Å": 3.03, "neighbours": 4, "spins": "parallel", "J_meV": 7.9}, {"pair": "Cr–Cr", "distance_Å": 4.28, "neighbours": 4, "spins": "parallel", "J_meV": -6.1}, {"pair": "Cr–Cr", "distance_Å": 4.97, "neighbours": 8, "spins": "opposed", "J_meV": -4.4}, {"pair": "Cr–Cr", "distance_Å": 6.56, "neighbours": 4, "spins": "opposed", "J_meV": -3.1}, {"pair": "Cr–Cr", "distance_Å": 8.56, "neighbours": 8, "spins": "opposed", "J_meV": -0.6}, {"pair": "Cr–Cr", "distance_Å": 8.56, "neighbours": 4, "spins": "parallel", "J_meV": 0.1}]}, "ground_state": {"method": "r²SCAN", "program": "dft", "energy_above_hull_meV_per_atom": 70, "magnetic_order": "antiferromagnetic"}, "notes_on_the_results": {"notes": ["The state that began with all its spins parallel has lost its moments, and lies 50 meV per spin above this order in r²SCAN, which is far less than parallel spins do in the model. So its spins don't follow the model, and none of these values can be relied on.", "In this calculation it is a metal. The moment on Nb (0.28 μB) counts as induced, and not as a spin. Induced moments are by Hirshfeld's partitioning.", "All of one atom's couplings add up to: Cr +376 meV. In such a sum each counts as positive where it favours this order. The model fades them out between 12 and 24 Å, and each sum is of the faded ones, though the chief couplings are given whole. In the model, parallel spins lie 388 meV per spin above this order, with the structure held.", "In the model this order is stable against every small turn, so no spiral, canting or other order lies lower.", "Moments this small change their size as they turn, which the model leaves out, so the temperatures may be wrong by a factor of two or more.", "The magnons are from linear spin-wave theory without anisotropy, and long waves travel at 130 km/s. But the long waves depend too much on distant couplings for that to be given as a value. The higher magnons would be broadened by the electrons' spin flips. The model holds these small moments at a fixed size, so its magnons may be far off.", "The response is on a k-mesh of 648 points, with a smearing of 0.1 eV.", "A metal's distant couplings converge slowly. In our test on 142 metals of up to 16 atoms, by the force theorem, a k-mesh 1.5 times as fine, with the couplings faded out by 36 Å, changed the mean-field temperature by a median 1%. It changed those stiffnesses and magnon speeds that we would give as values by a median 3%, and one in ten by over 14%, and it reversed the order's stability against small turns in 9 of the metals."]}, "run_times": {"this_property": ["r²SCAN single point (12 atoms, 100 k-points, spin-polarised, light settings): 15 s on 4 vCPUs (AMD EPYC).", "r²SCAN single point with exchange couplings (12 atoms, 648 k-points, spin-polarised): 5.8 min on 8 vCPUs (Intel Xeon).", "UppASD, classical Heisenberg Monte Carlo temperature scan with the model's ground state and spin waves (4 spins and 3,444 couplings per cell, supercells of some thousands of spins): 9.1 min on 4 vCPUs (AMD EPYC).", "Together these used 84 vCPU-minutes."]}}